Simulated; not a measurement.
{"formula": "NaNi2Mo2O10H3", "space_group": "C2/m", "property": "refractive index and optical absorption", "method": {"name": "r²SCAN+U by independent particles, moved to HSE06's gap, without excitons, local fields, phonons or spin–orbit coupling", "program": "dft", "known_error": "We have no test on magnets, and in our tests on 54 other crystals with direct gaps over 1.2 eV, it missed the refractive index measured below the gap by 3% on average."}, "notes": ["In a magnet one shift for all transitions is crude, and those within an ion's own shell, which colour many such crystals, are missing.", "The onsets share the error of HSE06's gap. In our tests on 44 magnetic insulators of 3d metals, HSE06 missed the measured gap, mostly an edge of absorption, by 0.7 eV on average, and was usually too wide.", "The remaining notes are on the crystal's structure and ground state.", "In our tests on oxides of divalent Mn or Ni, the gap in r²SCAN with a U was mostly too narrow, by up to 1.8 eV.", "r²SCAN+U can choose the wrong magnetic order, or give one to a crystal that really has none."], "values": {"refractive_index_at_long_wavelengths": 1.96, "electronic_permittivity": 3.86, "refractive_index_at_589_nm": 2.01, "refractive_index_at_589_nm_by_polarisation": {"along b": 1.98, "at 17° from c": 1.98, "at 42° from a": 2.08}, "birefringence_at_long_wavelengths": 0.097, "birefringence_at_589_nm": 0.105, "abbe_number": 28, "onset_of_direct_absorption_at_1_per_μm_eV": 4.56, "onset_above_band_gap_eV": 0.12, "onset_of_direct_absorption_at_10_per_μm_eV": 4.8, "direct_absorption_at_589_nm_per_μm": 0, "efficiency_of_an_ideal_solar_cell_0.5_μm_thick_by_direct_absorption_percent": 0.0}, "structure": {"cell": {"a": 9.269, "b": 6.257, "c": 7.585, "beta": 115.86}, "sites": [["Na", "2a", 0, 0, 0], ["Ni", "4f", 0.25, 0.25, 0.5], ["Mo", "4i", 0.4216, 0, 0.2169], ["O", "4i", 0.1457, 0, 0.5803], ["O", "4i", 0.2638, 0, 0.9844], ["O", "4i", 0.3324, 0, 0.3889], ["O", "8j", 0.0416, 0.271, 0.2437], ["H", "2c", 0, 0, 0.5], ["H", "4i", 0.1801, 0, 0.7219]], "relaxed_in": "r²SCAN+U (U = 2.4 eV on Ni and 2.7 eV on Mo)", "starting_structure": "a calculated one from the Materials Project"}, "ground_state": {"method": "r²SCAN+U", "program": "dft", "energy_above_hull_meV_per_atom": 0, "magnetic_order": "antiferromagnetic"}, "notes_on_the_results": {"notes": ["Every transition is moved up by 1.02 eV, which makes the least direct gap 4.44 eV, as in HSE06. That is also its band gap.", "The transition across r²SCAN+U's least direct gap is weak: its Kane energy 2|p|²/m is 0.04 eV, as a mean over polarisations. The first transition at that point whose mean Kane energy is 1 eV or more lies 1.03 eV higher.", "Some polarisation reaches 1 per μm at 4.46 eV, and at 4.67 eV all of them do, a spread of 0.22 eV. The first polarisation lies at 39° from c and the last along b, 90° apart.", "Up to 11 eV, the mean ε₂, smoothed by 0.1 eV, has peaks of 4.4 at 6.1 eV, 4.9 at 8.5 eV and 4.2 at 9.9 eV."]}, "run_times": {"this_property": ["HSE06 single point with band energies (36 atoms, 18 k-points, bands at 6 k-points, spin-polarised): 1.8 min on 16 vCPUs (Intel Xeon 6975P-C).", "r²SCAN+U single point with independent-particle optics (36 atoms, 96 k-points, 48-point k-mesh for the optics, 269 bands, k·p interpolation between the k-points, spin-polarised): 4.2 min on 16 vCPUs (Intel Xeon).", "r²SCAN+U single point with independent-particle optics (36 atoms, 96 k-points, 1 k-point for the optics, 93 empty bands, spin-polarised): 59 s on 16 vCPUs (AMD EPYC).", "Together these used 1.9 vCPU-hours."]}}